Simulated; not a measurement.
{"formula": "Mg5TeSe4", "space_group": "I-4m2", "property": "shifts of the vibrations at Γ with pressure", "method": {"name": "harmonic modes at Γ, from force constants by displacements in r²SCAN+rVV10, in cells with 2% less and more volume, with the shape and atoms relaxed", "program": "The DFT code, with our own scripts for the modes and their slopes", "known_error": "In our tests on 14 insulators without moments, half of 62 measured slopes, all under 10 cm⁻¹ per GPa, were met within 0.4, and nine in ten within 1.1."}, "notes": ["A Grüneisen parameter is −d ln ν/d ln V, and a slope is that times the frequency over the bulk modulus, both at zero pressure and 0 K.", "Under 50 cm⁻¹ neither a Grüneisen parameter nor a slope counts as a value, since a small error in the forces can change them much.", "In our tests, two codes' Grüneisen parameters differed by up to 0.15 for lines above 170 cm⁻¹, and mostly by up to 0.4 for those from 90 to 150, and none under 90 was compared. For a line near 90 cm⁻¹ that pressure softens fast, they were −5.9 and −4.4.", "Polar modes are taken at their transverse frequencies.", "The values leave out spin–orbit coupling.", "The remaining notes are on the crystal's structure and ground state.", "The gap in r²SCAN+rVV10 is typically 20 to 30% too narrow, by our tests."], "values": {"highest_mode_slope_cm-1_per_GPa": 6.7, "highest_mode_gruneisen_parameter": 0.98, "least_gruneisen_parameter_of_modes_from_50_cm-1": -1.3, "modes": [{"frequency_cm-1": 46, "symmetry": "E", "allowed_in": "Raman and infrared", "gruneisen_parameter": null, "slope_cm-1_per_GPa": null, "kinetic_energy_and_motion": "Te 46%, Se 34%, Mg 20%"}, {"frequency_cm-1": 54, "symmetry": "E", "allowed_in": "Raman and infrared", "gruneisen_parameter": -0.7, "slope_cm-1_per_GPa": -0.8, "kinetic_energy_and_motion": "Se 69%, Mg 23%"}, {"frequency_cm-1": 73, "symmetry": "E", "allowed_in": "Raman and infrared", "gruneisen_parameter": -1.3, "slope_cm-1_per_GPa": -2.0, "kinetic_energy_and_motion": "Se 68%, Mg 24%"}, {"frequency_cm-1": 84, "symmetry": "B2", "allowed_in": "Raman and infrared", "gruneisen_parameter": 1.1, "slope_cm-1_per_GPa": 2.0, "kinetic_energy_and_motion": "Se 43%, Te 41%, Mg 16%"}, {"frequency_cm-1": 84, "symmetry": "E", "allowed_in": "Raman and infrared", "gruneisen_parameter": -1.2, "slope_cm-1_per_GPa": -2.1, "kinetic_energy_and_motion": "Se 75%, Mg 25%"}, {"frequency_cm-1": 93, "symmetry": "A1", "allowed_in": "Raman", "gruneisen_parameter": 1.1, "slope_cm-1_per_GPa": 2.2, "kinetic_energy_and_motion": "Se 82%, Mg 18%"}, {"frequency_cm-1": 147, "symmetry": "B2", "allowed_in": "Raman and infrared", "gruneisen_parameter": 1.1, "slope_cm-1_per_GPa": 3.4, "kinetic_energy_and_motion": "Se 68%, Te 27%"}, {"frequency_cm-1": 156, "symmetry": "A1", "allowed_in": "Raman", "gruneisen_parameter": 1.1, "slope_cm-1_per_GPa": 3.6, "kinetic_energy_and_motion": "Se 96%"}, {"frequency_cm-1": 250, "symmetry": "E", "allowed_in": "Raman and infrared", "gruneisen_parameter": 1.46, "slope_cm-1_per_GPa": 7.6, "kinetic_energy_and_motion": "Mg 85%; stretches Mg–Te"}, {"frequency_cm-1": 261, "symmetry": "E", "allowed_in": "Raman and infrared", "gruneisen_parameter": 1.95, "slope_cm-1_per_GPa": 10.6, "kinetic_energy_and_motion": "Mg 74%, Se 26%; stretches Mg–Se"}, {"frequency_cm-1": 267, "symmetry": "B2", "allowed_in": "Raman and infrared", "gruneisen_parameter": 1.48, "slope_cm-1_per_GPa": 8.2, "kinetic_energy_and_motion": "Mg 78%, Se 19%; stretches Mg–Se"}, {"frequency_cm-1": 267, "symmetry": "E", "allowed_in": "Raman and infrared", "gruneisen_parameter": 1.88, "slope_cm-1_per_GPa": 10.5, "kinetic_energy_and_motion": "Mg 76%, Se 24%; stretches Mg–Se"}, {"frequency_cm-1": 270, "symmetry": "E", "allowed_in": "Raman and infrared", "gruneisen_parameter": 1.79, "slope_cm-1_per_GPa": 10.1, "kinetic_energy_and_motion": "Mg 76%, Se 24%; stretches Mg–Se"}, {"frequency_cm-1": 273, "symmetry": "E", "allowed_in": "Raman and infrared", "gruneisen_parameter": 1.64, "slope_cm-1_per_GPa": 9.3, "kinetic_energy_and_motion": "Mg 76%, Se 24%; stretches Mg–Se"}, {"frequency_cm-1": 311, "symmetry": "B2", "allowed_in": "Raman and infrared", "gruneisen_parameter": 0.95, "slope_cm-1_per_GPa": 6.1, "kinetic_energy_and_motion": "Mg 97%; stretches Mg–Se"}, {"frequency_cm-1": 316, "symmetry": "A1", "allowed_in": "Raman", "gruneisen_parameter": 0.97, "slope_cm-1_per_GPa": 6.4, "kinetic_energy_and_motion": "Mg 95%; stretches Mg–Se"}, {"frequency_cm-1": 324, "symmetry": "B2", "allowed_in": "Raman and infrared", "gruneisen_parameter": 0.99, "slope_cm-1_per_GPa": 6.7, "kinetic_energy_and_motion": "Mg 84%; stretches Mg–Se"}, {"frequency_cm-1": 327, "symmetry": "A1", "allowed_in": "Raman", "gruneisen_parameter": 0.98, "slope_cm-1_per_GPa": 6.7, "kinetic_energy_and_motion": "Mg 83%, Se 17%; stretches Mg–Se"}], "bulk_modulus_GPa": 48, "percent_change_of_axes_for_1_percent_of_volume": {"a": 0.32, "c": 0.36}}, "structure": {"cell": {"a": 4.274, "c": 29.988}, "sites": [["Mg", "2a", 0, 0, 0], ["Mg", "4e", 0, 0, 0.1925], ["Mg", "4e", 0, 0, 0.4041], ["Te", "2c", 0, 0.5, 0.25], ["Se", "4f", 0, 0.5, 0.048], ["Se", "4f", 0, 0.5, 0.6441]], "relaxed_in": "r²SCAN+rVV10", "starting_structure": "a calculated one, made by putting other elements into a structure from the Materials Project or the Crystallography Open Database and relaxing it with the learned potential PET-OMat"}, "ground_state": {"method": "r²SCAN+rVV10", "program": "dft", "energy_above_hull_meV_per_atom": 30, "magnetic_order": "none"}, "notes_on_the_results": {"notes": ["A separate calculation of its harmonic spectrum, by frozen waves, found no imaginary mode at its own wavevectors."]}, "run_times": {"this_property": ["r²SCAN+rVV10 relaxation in a fixed cell, 5 runs (10 atoms, 144 k-points): from 6 s (1 step) to 12 s (3 steps) on 16 vCPUs, summing to 49 s.", "r²SCAN+rVV10 finite-difference Γ-point phonons with their ground state, 3 runs (10 atoms, 81 k-points): 47 to 60 s each on 16 vCPUs (AMD EPYC), summing to 2.7 min.", "Together these used 57 vCPU-minutes."]}}